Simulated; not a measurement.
{"formula": "Li2NiP2O7", "space_group": "P2_1", "property": "magnetic ordering temperature, exchange couplings and magnons", "method": {"name": "r²SCAN+U (U = 2.4 eV on Ni) fit to collinear orders' energies, with a classical Monte Carlo", "program": "The DFT code and UppASD 6.0.2", "known_error": "On oxides and fluorides with a U it was mostly too low, and came within a quarter of the measured ordering temperature for 7 of 9 in our first test but only 1 of 11 in a second, where it gave 0.1 to 2 times the measured one, and it was far too high for a ferromagnetic iodide."}, "notes": ["These values belong to the calculated collinear order, which may well not be the real one, and another order would have others.", "The couplings are from the energies of collinear orders, with the relaxed crystal held. 17 runs were made, in cells of up to 48 atoms. The k-meshes have 24 to 40 points.", "The magnons are from linear spin-wave theory without anisotropy.", "The Curie–Weiss temperature is much rougher than an ordering temperature, and can have the wrong sign where couplings compete.", "A coupling's neighbours are the number of such pairs that an atom of its first site has, on average.", "With the same couplings, quantum spins S would have mean-field and Curie–Weiss temperatures (S + 1)/S times as large as these classical ones.", "With a U the couplings and magnons may still be too strong. Classical spins order too low, which can hide that in the temperature.", "The remaining notes are on the crystal's structure and ground state.", "In our tests on oxides of divalent Mn or Ni, the gap in r²SCAN with a U was mostly too narrow, by up to 1.8 eV.", "r²SCAN+U can choose the wrong magnetic order, or give one to a crystal that really has none."], "structure": {"cell": {"a": 4.927, "b": 8.147, "c": 7.068, "beta": 109.23}, "sites": [["Li", "2a", 0.1483, 0, 0.4116], ["Li", "2a", 0.3343, 0.3276, 0.8508], ["Ni", "2a", 0.2968, 0.6867, 0.7797], ["P", "2a", 0.1061, 0.9987, 0.9811], ["P", "2a", 0.2891, 0.3902, 0.4141], ["O", "2a", 0.0776, 0.4946, 0.8824], ["O", "2a", 0.1058, 0.5172, 0.2462], ["O", "2a", 0.1187, 0.2331, 0.4016], ["O", "2a", 0.2699, 0.8394, 0.9953], ["O", "2a", 0.2994, 0.1481, 0.0154], ["O", "2a", 0.3213, 0.4794, 0.6099], ["O", "2a", 0.4203, 0.8645, 0.6128]], "relaxed_in": "r²SCAN+U (U = 2.4 eV on Ni)", "starting_structure": "a calculated one from the Materials Project"}, "values": {"neel_temperature_K": 7.3, "mean_field_temperature_K": 11, "curie_weiss_temperature_K": -10, "model_keeps_the_order": true, "magnon_bandwidth_meV": 3.0, "fastest_magnon_speed_km_per_s": 1.7, "slowest_magnon_speed_km_per_s": 0.58, "mean_spins_with_what_they_induce_μB": {"Ni": 2.0}, "chief_couplings": [{"pair": "Ni–Ni", "distance_Å": 4.93, "neighbours": 2, "spins": "parallel", "J_meV": 0.06}, {"pair": "Ni–Ni", "distance_Å": 5.12, "neighbours": 2, "spins": "opposed", "J_meV": 0.01}, {"pair": "Ni–Ni", "distance_Å": 5.76, "neighbours": 2, "spins": "opposed", "J_meV": -0.47}, {"pair": "Ni–Ni", "distance_Å": 6.39, "neighbours": 2, "spins": "opposed", "J_meV": -0.79}, {"pair": "Ni–Ni", "distance_Å": 6.44, "neighbours": 2, "spins": "opposed", "J_meV": -0.11}, {"pair": "Ni–Ni", "distance_Å": 7.16, "neighbours": 2, "spins": "parallel", "J_meV": 0.0}]}, "ground_state": {"method": "r²SCAN+U", "program": "dft", "energy_above_hull_meV_per_atom": 9, "magnetic_order": "antiferromagnetic"}, "notes_on_the_results": {"notes": ["They are fitted to E = −Σ J e·e over pairs of unit vectors, so a positive J favours parallel spins. There are 7 couplings, out to 7.2 Å, which take in those of longer bonds. Of the couplings, 1 is too small to tell from none, and taken as none. The fit misses the energies by 0.00 meV per spin, where those energies span 2.7 meV per spin.", "All of one atom's couplings add up to: Ni +2.86 meV. In such a sum each counts as positive where it favours this order. In the model, parallel spins lie 2.7 meV per spin above this order, with the structure held.", "In the model this order is stable against every small turn, so no spiral, canting or other order lies lower.", "The remaining notes are on the crystal's structure and ground state.", "Only estimates put some other structures of this formula higher, so one may still be lower. They rest partly on stored DFT results in the DFT code's r²SCAN+U+rVV10, shifted by a fit to the scale of the DFT code's r²SCAN+U, and partly on structures that a learned potential relaxed, and DFT didn't."]}, "run_times": {"this_property": ["r²SCAN+U single point, 16 runs (spin-polarised): from 17 s (24 atoms, 40 k-points) to 34 s (48 atoms, 24 k-points) on 16 vCPUs (Intel Xeon), summing to 7.2 min.", "r²SCAN+U single point (24 atoms, 40 k-points, spin-polarised): 46 s on 4 vCPUs (Intel Xeon).", "UppASD, classical Heisenberg Monte Carlo temperature scan with the model's ground state and spin waves (2 spins and 12 couplings per cell, supercells of some thousands of spins): 21 s on 16 vCPUs (AMD EPYC).", "Together these used 2.1 vCPU-hours."]}}